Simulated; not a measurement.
{"formula": "PtZnIn4", "space_group": "P4/mmm", "property": "optical response and colour of a metal", "method": {"name": "r²SCAN", "program": "dft", "known_error": "In our tests on 21 metals, its reflectance near 633 nm missed the measured one by 4 percentage points in the median, but by 19 to 28 in copper, TiN and AuAl₂, and in an earlier test by 38 in VN."}, "notes": ["The spectrum is that of independent particles, without local fields or spin–orbit coupling. The free electrons' damping isn't calculated, but taken as 0.1 eV. The transitions between bands are smeared by 0.1 eV, and their lifetimes, which would smooth peaks and dips, are left out.", "A reflectance is a flat surface's at normal incidence, and the colour is that of its mirror reflection in daylight. They and ε are means over polarisations. The film is free-standing and has that mean ε, and the sunlight is AM1.5G. The sphere is far smaller than the wavelength, and a value for a range is a mean over photon energy. The dip is the lowest clear local minimum from 390 to 750 nm, and its place is only rough.", "The lowest plasmon is taken as the first energy at which ε₁ rises through zero with an ε₂ under 2, or under 5 if that zero is sharp. The strongest peak of energy loss can lie far higher. Over 8 eV ε₁ often grazes zero, so the plasmon can be many eV wide, and another zero could have counted. Its energy hasn't been tested against measurement."], "structure": {"cell": {"a": 4.573, "c": 6.411}, "sites": [["Pt", "1a", 0, 0, 0], ["Zn", "1d", 0.5, 0.5, 0.5], ["In", "4i", 0, 0.5, 0.2456]], "relaxed_in": "r²SCAN", "starting_structure": "a guess, made by putting other elements into another crystal's structure, and relaxing or resizing it with learned potentials"}, "values": {"unscreened_plasma_energy_of_free_electrons_eV": 6.92, "polarisation_of_plasmon_and_onset": "none, as they are those of the mean ε", "lowest_plasmon_eV": 11.74, "interband_onset_eV": null, "reflectance_percent": {"450 nm": 75, "550 nm": 71, "633 nm": 68, "650 nm": 68}, "permittivity_at_633_nm": {"ε1": -13, "ε2": 25}, "dip_in_reflectance": {"wavelength_nm": 740, "reflectance_percent": 67}, "interband_ε2": {"0.5 eV": 50, "0.75 eV": 40, "1 eV": 38, "1.25 eV": 31, "1.5 eV": 25, "2 eV": 24, "3 eV": 8.6, "5 eV": 4.7}, "plasmonic_quality_−ε1/ε2_at_633_nm": 0.51, "colour_CIELAB": {"L*": 87, "a*": -2, "b*": -3, "C*": 4}, "sunlight_absorbed_by_an_opaque_piece_percent": 26, "daylight_through_a_10_nm_film_percent": 15, "width_of_hyperbolic_range_eV": 0.0, "absorption_of_a_small_sphere_in_water_um2_per_um3": {"400 to 700 nm": 11, "700 to 1350 nm": 3.7}, "mean_interband_ε2_from_800_to_2500_nm": 35}, "ground_state": {"method": "r²SCAN", "program": "dft", "energy_above_hull_meV_per_atom": 0, "magnetic_order": "none"}, "notes_on_the_results": {"notes": ["With the transitions between bands, the lowest plasmon lies at 11.74 eV, where the mean ε₁ rises through zero and ε₂, with the free electrons' part, is 0.80.", "The mean ε₂ of the transitions between bands is already over 1 at 0.3 eV, the lowest energy that is looked at, so no onset is given. A clear window, in which it stays under 1 just above the plasmon, is looked for only where the plasmon lies under 5 eV.", "At 633 nm, by axis, ε is −17 + 26i across c and −3.8 + 24i along c. Depending on the polarisation, it reflects 72% across c and 59% along c, a contrast of 12 points by the unrounded values.", "The absorption of a small sphere of it in water has no strong, clear peak between 0.5 and 5 eV, but rises to 111 μm² per μm³ by 5 eV. The sphere's plasmon needs ε₁ near −3.5 and a small ε₂."]}, "run_times": {"this_property": ["r²SCAN single point with independent-particle optics (6 atoms, 490 k-points, 245-point k-mesh for the optics, 87 bands, k·p interpolation between the k-points): 33 s on 4 vCPUs (AMD EPYC)."]}}